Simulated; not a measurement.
{"formula": "FeCo2", "space_group": "I4/mmm", "property": "optical response and colour of a metal", "method": {"name": "r²SCAN", "program": "dft", "known_error": "In our tests on 21 metals, its reflectance near 633 nm missed the measured one by 4 percentage points in the median, but by 19 to 28 in copper, TiN and AuAl₂, and in an earlier test by 38 in VN."}, "notes": ["The spectrum is that of independent particles, without local fields or spin–orbit coupling. The free electrons' damping isn't calculated, but taken as 0.1 eV. The transitions between bands are smeared by 0.1 eV, and their lifetimes, which would smooth peaks and dips, are left out.", "A reflectance is a flat surface's at normal incidence, and the colour is that of its mirror reflection in daylight. They and ε are means over polarisations. The film is free-standing and has that mean ε, and the sunlight is AM1.5G. The sphere is far smaller than the wavelength, and a value for a range is a mean over photon energy. The dip is the lowest clear local minimum from 390 to 750 nm, and its place is only rough.", "These are the figures of the magnetic order that is given, and can change much with that order. The plasma energy and colour can be far off if the moments are false.", "The lowest plasmon is taken as the first energy at which ε₁ rises through zero with an ε₂ under 2, or under 5 if that zero is sharp. The strongest peak of energy loss can lie far higher. Over 8 eV ε₁ often grazes zero, so the plasmon can be many eV wide, and another zero could have counted. Its energy hasn't been tested against measurement.", "The remaining notes are on the crystal's structure and ground state.", "r²SCAN puts the magnetic metals Cr, Fe and Co too low in energy beside many of their compounds, so one that has been made can seem unstable, most of all where that element is among its competing phases.", "r²SCAN can give a metal moments that are too large, or that the real one lacks, and can choose the wrong order."], "values": {"unscreened_plasma_energy_of_free_electrons_eV": 7.28, "least_unscreened_plasma_energy_over_polarisations_eV": 7.01, "polarisation_of_plasmon_and_onset": "none, as they are those of the mean ε", "lowest_plasmon_eV": 8.75, "interband_onset_eV": null, "reflectance_percent": {"450 nm": 48, "550 nm": 47, "633 nm": 55, "650 nm": 57}, "permittivity_at_633_nm": {"ε1": -4.1, "ε2": 15}, "dip_in_reflectance": {"wavelength_nm": 520, "reflectance_percent": 46}, "interband_ε2": {"0.5 eV": 24, "0.75 eV": 19, "1 eV": 16, "1.25 eV": 20, "1.5 eV": 16, "2 eV": 14, "3 eV": 22, "5 eV": 4.6}, "plasmonic_quality_−ε1/ε2_at_633_nm": 0.28, "colour_CIELAB": {"L*": 75, "a*": 6, "b*": 0, "C*": 6}, "sunlight_absorbed_by_an_opaque_piece_percent": 35, "daylight_through_a_10_nm_film_percent": 30, "width_of_hyperbolic_range_eV": 0.0, "absorption_of_a_small_sphere_in_water_um2_per_um3": {"400 to 700 nm": 15, "700 to 1350 nm": 5.5}, "mean_interband_ε2_from_800_to_2500_nm": 19}, "structure": {"cell": {"a": 2.82, "c": 8.486}, "sites": [["Fe", "2a", 0, 0, 0], ["Co", "4e", 0, 0, 0.3341]], "relaxed_in": "r²SCAN", "starting_structure": "a calculated one from the Alexandria database"}, "ground_state": {"method": "r²SCAN", "program": "dft", "energy_above_hull_meV_per_atom": 7, "magnetic_order": "ferromagnetic"}, "notes_on_the_results": {"notes": ["The free electrons' plasma energy is 7.28 eV (7.4 across c and 7.0 along c). The mean ε₁ first rises through zero at 2.21 eV, but with an ε₂ of 14 that is too damped to count as a plasmon. The lowest zero that is sharp, or has little loss, is the plasmon at 8.75 eV. By axis, the lowest plasmons are: none under 8 eV (a zero at 2.23 eV is too damped) across c and 6.75 eV (a zero at 2.16 eV is too damped) along c.", "Up to 8 eV, the mean ε₂ of the transitions between bands has local peaks of 22 at 1.2 eV, 22 at 3.1 eV and 7.5 at 7.4 eV. It is already over 1 at 0.3 eV, the lowest energy that is looked at, so no onset is given. A clear window, in which it stays under 1 just above the plasmon, is looked for only where the plasmon lies under 5 eV.", "Between 0.5 and 5 eV, a small sphere of it in water absorbs with its most prominent peak at 2.17 eV, where its cross-section for each volume is 17 μm² per μm³ and ε is −1.2 + 12i for the polarisation that absorbs most. By 5 eV that cross-section has risen further, to 105. The sphere's plasmon needs ε₁ near −3.5 and a small ε₂.", "From 2.96 eV to 3.12 eV, ε₁ is negative for one polarisation and positive for another, and that is the widest of several such stretches. But to count as hyperbolic it has to be larger in size than ε₂ in both, and no such range is 0.05 eV wide. Within that stretch it comes nearest at 3.06 eV, where ε is 2.0 + 23i across c and −1.8 + 21i along c."]}, "run_times": {"this_property": ["r²SCAN single point with independent-particle optics (3 atoms, 6,561 k-points, 27 empty bands, spin-polarised): 22 min on 4 vCPUs (AMD EPYC)."]}}